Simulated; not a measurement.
{"formula": "Y2Sc2CSb2", "space_group": "I4/mmm", "property": "Bader charges", "method": {"name": "r²SCAN, with Bader's analysis of the density", "program": "our DFT code", "known_error": "In our tests on over 100 crystals, our DFT code's and VASP's mean charges of an element differed by 0.01 e in the median, and by about 0.3 e at most, in perchlorates, where our DFT code's match a calculation with all the electrons."}, "notes": ["A Bader charge is not an oxidation state: in a salt it's usually smaller, and in an alloy it also counts how the atoms share the space.", "Our own script averages the atoms' charges, and gives any maximum of the density on a bond between two like atoms of a non-metal or metalloid to those atoms.", "Electrons between the atoms, as in an electride, count as an atom's unless the density has a maximum there.", "The values leave out spin–orbit coupling."], "caution": "The crystal's structure or ground state is in some doubt; see the notes after the results.", "values": {"mean_charges_e": {"Y": 1.63, "Sc": 1.54, "C": -2.26, "Sb": -2.04}, "mean_basin_volumes_Å3": {"Y": 17.4, "Sc": 11.2, "C": 17.3, "Sb": 41.8}}, "structure": {"cell": {"a": 4.486, "c": 15.729}, "sites": [["Y", "4e", 0, 0, 0.161], ["Sc", "4c", 0, 0.5, 0], ["C", "2a", 0, 0, 0], ["Sb", "4e", 0, 0, 0.3622]], "relaxed_in": "r²SCAN", "starting_structure": "a calculated one from the Alexandria database"}, "ground_state": {"method": "r²SCAN", "program": "our DFT code", "energy_above_hull_meV_per_atom": 0, "magnetic_order": "ferromagnetic"}, "notes_on_the_results": {"notes": ["The remaining notes are on the crystal's structure and ground state.", "DFT often gives a metal weak moments that the real one lacks, so this one's may not be real."]}, "run_times": {"this_property": ["Our DFT code, r²SCAN single point with Bader charges (7 atoms, 576 k-points, spin-polarised): 42 s on 4 vCPUs (AMD EPYC)."]}}